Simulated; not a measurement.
{"formula": "CeCuAl", "space_group": "P-62m", "property": "surface energy and work function", "of": {"face": "(1 1 -2 0)", "terminations": ["Al, with 2 Ce at 0.13 Å beneath it as cut", "2 Al, with 3 Cu at 0.81 Å beneath it as cut"]}, "method": {"name": "r²SCAN on a slab", "program": "dft"}, "notes": ["The cut breaks 19.4 Ce–Al (3.23 to 3.34 Å), 9.7 Ce–Cu (2.98 to 2.99 Å), 7.8 Ce–Ce (3.62 to 3.66 Å) and 7.8 Cu–Al (2.78 Å) bonds per nm², for the two new faces together.", "The slab's two sides differ, so its energy and stress are their means, and any pair of numbers is in the order of the terminations.", "The slab is bare and stoichiometric. A learned potential (PET-OMat) chose its cut and starting positions, from which r²SCAN relaxed it, with its middle held.", "The remaining notes are on the crystal's structure and ground state.", "r²SCAN leaves the 4f electron of trivalent Ce at the Fermi level, which can make an insulator a metal. A partly filled 4f shell has several states in r²SCAN, and a calculation can end in one that is up to 0.1 eV per atom above the lowest.", "r²SCAN can give a metal moments that are too large, or that the real one lacks, and can choose the wrong order."], "caution": "Some of these results are doubtful; see the notes after them.", "structure": {"cell": {"a": 7.035, "c": 4.231}, "sites": [["Ce", "3f", 0.4238, 0, 0], ["Cu", "1a", 0, 0, 0], ["Cu", "2d", "1/3", "2/3", 0.5], ["Al", "3g", 0.7701, 0, 0.5]], "relaxed_in": "r²SCAN", "starting_structure": "a calculated one from the Materials Project", "slab": {"atoms": 36, "thickness_A": 14.1, "surface_cell": {"a": 4.23, "b": 12.18, "gamma": 90.0}}}, "values": {"mean_surface_energy_J_per_m2": null, "work_function_eV": null}, "ground_state": {"method": "r²SCAN", "program": "dft", "energy_above_hull_meV_per_atom": 5, "magnetic_order": "antiferromagnetic"}, "notes_on_the_results": {"notes": ["Those differ slightly, which adds to the error of any difference between the runs, and can by itself fail a check.", "The slab, or the cell that it's set against, may not have kept the crystal's state of spins and orbitals. So its figures are unreliable, and none is given as a value.", "The remaining notes are on the crystal's structure and ground state.", "The crystal lies 5 meV per atom above another structure of this formula, one built by analogy with a form of CeAuAl, in space group Pnma.", "In its magnetic order, a distortion shifts atoms by up to 0.01 Å, which is averaged out in the structure that is given."], "on_the_method": {"known_error": "None applies, since it gives no value."}}, "run_times": {"this_property": ["The learned potential PET-OMat, first guess at the structure, which DFT may not use (18 atoms): 7 s on 4 vCPUs (AMD EPYC).", "The learned potential PET-OMat, screening and relaxations of candidate slabs, 5 runs: from 22 s (at most 96 atoms, 1 face) to 3.4 min (at most 96 atoms, 9 faces) on 16 vCPUs, summing to 8.2 min.", "r²SCAN relaxation in a fixed cell, with its SCF unconverged, 3 runs (spin-polarised, cell with vacuum): from 11 min (18 atoms, 54 k-points) to 47 min (36 atoms, 27 k-points) on 16 vCPUs (Intel Xeon), summing to 86 min.", "r²SCAN relaxation in a fixed cell, 3 runs (spin-polarised, cell with vacuum): from 36 min (18 atoms, 54 k-points, 5 steps) to 3.4 h (36 atoms, 27 k-points, 7 steps) on 32 vCPUs (Intel Xeon), summing to 6.4 h.", "r²SCAN single point (18 atoms, 104 k-points, spin-polarised, cell with vacuum): 56 min on 16 vCPUs (Intel Xeon).", "r²SCAN single point, 5 runs (spin-polarised): from 20 min (18 atoms, 650 k-points) to 3.5 h (36 atoms, 65 k-points, cell with vacuum) on 32 vCPUs (Intel Xeon), summing to 7.5 h.", "r²SCAN relaxation in a fixed cell (54 atoms, 18 k-points, spin-polarised, cell with vacuum, 6 steps): 31 min on 16 vCPUs (Intel Xeon).", "r²SCAN single point (54 atoms, 40 k-points, spin-polarised, cell with vacuum): 1.8 h on 16 vCPUs (Intel Xeon).", "r²SCAN single point, with its SCF unconverged, 2 runs (36 atoms, 65 k-points, spin-polarised, cell with vacuum): 93 min to 1.9 h each on 16 vCPUs.", "Together these used 576 vCPU-hours.", "These runs were for 4 cuts of its faces together."]}}